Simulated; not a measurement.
{"series": "The residual resistivity of metals with In on sites of the host, about 12 for each 100 of all the crystal's sites", "what_changes": "the host", "about": "These values are gathered from the members' own records, and the series may have further members that aren't given here. A pair of members is compared in the methods that have both. The methods disagree on it if two put it in opposite orders, each by more than any stated margin, and it's otherwise too close to tell if one is within that margin. Signs are counted likewise. A percentage is null where the mean size is within the margin. Agreement between methods doesn't show that they're right.", "quantities": [{"quantity": "the residual resistivity, in µΩ·cm", "methods_and_checks": ["The Kubo–Greenwood formula on plane-wave DFT in VASP, with our own extrapolation from an added scattering rate η to none, in three random supercells of about 200 sites, with their atoms at rest after relaxations by a learned potential and then PBEsol. The cells' scatter leaves a value unsure by several per cent or more, in all the methods alike, so close members' order is unsure. We didn't calculate whether a crystal would hold so much disorder. We compared about 680 of our results with about 3 defects for each 100 sites, in PBEsol, with the dilute limit by another method and program, which they needn't match exactly. In hosts with ample carriers, about 530 defects with no spin gave a median of 0.99 times that limit, with four fifths between 0.78 and 1.22 times, and all between 0.3 and 2.5. Another 70 weak scatterers, whose limit is under 5 µΩ·cm, gave 0.8 to 2.3 times, and 34 that were run with spin 0.2 to 1.9. In semimetals and other hosts with few carriers, 46 gave 0.1 to 3.3 times. That leaves out the cases that we call unresolved and ten whose guests lay in another place, and no larger amount was compared. The functionals share these errors, so their spread is no bound on them. This method narrowly passed its lab check on crystals. r²SCAN (or PBEsol, for three with moments) was off by a factor of 1.32 on average, where our limit for passing is 1.35, against the measured residual resistivities of 21 crystals with 2 to 26% of vacancies or solutes. It gave 0.6 to 1.3 times the measured value, but 3.5 times for one nitride whose perfect crystal is unstable. It put in the right order all ten pairs that differ only in amount, and whose measured values differ by over 20%. None had interstitials or exchanged atoms, and none was of NiAl, TiN, Ru, Mo, Rh or Ir."], "members": [{"member": "Ir (fcc), with 12.0 for each 100 of all its sites", "r²SCAN": 56.2, "PBEsol": 54.5, "LDA": 53.7}, {"member": "Mo (bcc), with 12.0 for each 100 of all its sites", "r²SCAN": 92.3, "PBEsol": 88.9, "LDA": 87.8}, {"member": "Rh (fcc), with 12.0 for each 100 of all its sites", "r²SCAN": 42.8, "PBEsol": 42.1, "LDA": 41.8}, {"member": "Ru (hcp), with 12.0 for each 100 of all its sites", "r²SCAN": 78.8, "PBEsol": 78.1, "LDA": 77.3}, {"member": "Ta (bcc), with 12.0 for each 100 of all its sites", "r²SCAN": 79.8, "PBEsol": 75.6, "LDA": 73.7}, {"member": "W (bcc), with 12.0 for each 100 of all its sites", "note": "Spin–orbit coupling, which these values lack, raised the resistivity of a lone defect of their sort by 42% in our other runs.", "r²SCAN": 156.0, "PBEsol": 141.0, "LDA": 132.0}], "agreement": {"margin": 2.0, "all methods": {"on_each_member's_sign": {"agree": 6, "disagree": 0}, "on_each_pair's_order": {"agree": 14, "disagree": 0, "too_close_to_tell": 1}}, "PBEsol against r²SCAN": {"on_each_member's_sign": {"agree": 6, "disagree": 0}, "on_each_pair's_order": {"agree": 14, "disagree": 0, "too_close_to_tell": 1}, "mean_difference": -4.28, "mean_absolute_difference_as_percent_of_the_mean_size": 5.1, "mean_absolute_difference_in_changes_between_members_as_percent_of_their_mean_size": 12.4}, "LDA against r²SCAN": {"on_each_member's_sign": {"agree": 6, "disagree": 0}, "on_each_pair's_order": {"agree": 14, "disagree": 0, "too_close_to_tell": 1}, "mean_difference": -6.6, "mean_absolute_difference_as_percent_of_the_mean_size": 7.8, "mean_absolute_difference_in_changes_between_members_as_percent_of_their_mean_size": 19.4}}}]}